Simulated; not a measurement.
{"formula": "Ni6AuZnN2", "space_group": "Fm-3m", "property": "optical response and colour of a metal", "method": {"name": "r²SCAN", "program": "dft", "known_error": "In our tests on 21 metals, its reflectance near 633 nm missed the measured one by 4 percentage points in the median, but by 19 to 28 in copper, TiN and AuAl₂, and in an earlier test by 38 in VN."}, "notes": ["The spectrum is that of independent particles, without local fields or spin–orbit coupling. The free electrons' damping isn't calculated, but taken as 0.1 eV. The transitions between bands are smeared by 0.1 eV, and their lifetimes, which would smooth peaks and dips, are left out.", "A reflectance is a flat surface's at normal incidence, and the colour is that of its mirror reflection in daylight. They and ε are means over polarisations. The film is free-standing and has that mean ε, and the sunlight is AM1.5G. The sphere is far smaller than the wavelength, and a value for a range is a mean over photon energy. The dip is the lowest clear local minimum from 390 to 750 nm, and its place is only rough.", "These are the figures of the magnetic order that is given, and can change much with that order. The plasma energy and colour can be far off if the moments are false.", "The lowest plasmon is taken as the first energy at which ε₁ rises through zero with an ε₂ under 2, or under 5 if that zero is sharp. The strongest peak of energy loss can lie far higher. Over 8 eV ε₁ often grazes zero, so the plasmon can be many eV wide, and another zero could have counted. Its energy hasn't been tested against measurement."], "caution": "The crystal's structure or ground state is in some doubt; see the notes after the results.", "structure": {"cell": {"a": 7.528}, "sites": [["Ni", "24d", 0, 0.25, 0.25], ["Au", "4a", 0, 0, 0], ["Zn", "4b", 0.5, 0.5, 0.5], ["N", "8c", 0.25, 0.25, 0.25]], "relaxed_in": "r²SCAN", "starting_structure": "a calculated one, made by putting other elements into a structure from the Materials Project or the Crystallography Open Database and relaxing it with the learned potential PET-OMat"}, "values": {"unscreened_plasma_energy_of_free_electrons_eV": 3.83, "lowest_plasmon_eV": 14.83, "interband_onset_eV": null, "reflectance_percent": {"450 nm": 37, "550 nm": 37, "633 nm": 36, "650 nm": 39}, "permittivity_at_633_nm": {"ε1": 1.2, "ε2": 8.3}, "dip_in_reflectance": {"wavelength_nm": 600, "reflectance_percent": 31}, "interband_ε2": {"0.5 eV": 67, "0.75 eV": 41, "1 eV": 16, "1.25 eV": 14, "1.5 eV": 12, "2 eV": 7.6, "3 eV": 11, "5 eV": 12}, "colour_CIELAB": {"L*": 66, "a*": -2, "b*": -1, "C*": 3}, "sunlight_absorbed_by_an_opaque_piece_percent": 49, "daylight_through_a_10_nm_film_percent": 42, "absorption_of_a_small_sphere_in_water_um2_per_um3": {"400 to 700 nm": 16, "700 to 1350 nm": 10}, "mean_interband_ε2_from_800_to_2500_nm": 27}, "ground_state": {"method": "r²SCAN", "program": "dft", "energy_above_hull_meV_per_atom": 4, "magnetic_order": "ferromagnetic", "kind_of_order_is_decided_in_this_method": false}, "notes_on_the_results": {"notes": ["The mean ε₁ first rises through zero at 1.86 eV, but with an ε₂ of 9.4 that is too damped to count as a plasmon. The lowest zero that is sharp, or has little loss, is the plasmon at 14.83 eV.", "Up to 8 eV, the mean ε₂ of the transitions between bands has a local peak of 12 at 3.6 eV. It is already over 1 at 0.3 eV, the lowest energy that is looked at, so no onset is given. A clear window, in which it stays under 1 just above the plasmon, is looked for only where the plasmon lies under 5 eV.", "Between 0.5 and 5 eV, a small sphere of it in water absorbs with its most prominent peak at 1.93 eV, where its cross-section for each volume is 19 μm² per μm³ and ε is 0.80 + 8.6i. By 5 eV that cross-section has risen further, to 45. The sphere's plasmon needs ε₁ near −3.5 and a small ε₂.", "The remaining notes are on the crystal's structure and ground state.", "The magnetic order is undecided, since the lowest states are too close to rank with confidence. DFT often gives a metal weak moments that the real one lacks, so this one's may not be real."]}, "run_times": {"this_property": ["r²SCAN single point with independent-particle optics (10 atoms, 1,024 k-points, 142 bands, k·p interpolation between the k-points, spin-polarised): 83 s on 4 vCPUs (AMD EPYC)."]}}